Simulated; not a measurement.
{"formula": "AgNb2S4", "space_group": "P3m1", "property": "band gap", "method": {"name": "HSE06, without phonons or spin–orbit coupling", "program": "dft", "known_error": "In our tests HSE06 left no gap in two magnets that are measured to have one of about 1 eV or more."}, "notes": ["The calculation keeps the crystal's symmetry, so it could miss a gap that needs orbitals or charges to order, or atoms to pair."], "caution": "The crystal's structure or ground state is in some doubt; see the notes after the results.", "values": {"band_gap_eV": 0.0}, "structure": {"cell": {"a": 3.369, "c": 13.389}, "sites": [["Ag", "1a", 0, 0, 0], ["Nb", "1a", 0, 0, 0.254], ["Nb", "1b", "1/3", "2/3", 0.7047], ["S", "1a", 0, 0, 0.5922], ["S", "1a", 0, 0, 0.8207], ["S", "1b", "1/3", "2/3", 0.1366], ["S", "1b", "1/3", "2/3", 0.3668]], "relaxed_in": "r²SCAN+rVV10", "starting_structure": "a calculated one from the Materials Project"}, "ground_state": {"method": "r²SCAN+rVV10", "program": "dft", "energy_above_hull_meV_per_atom": 12, "band_gap_eV": 0.0, "magnetic_order": "ferromagnetic", "kind_of_order_is_decided_in_this_method": false}, "notes_on_the_results": {"notes": ["Neither spin has a gap at the Fermi level in HSE06.", "The remaining notes are on the crystal's structure and ground state.", "DFT often gives a metal weak moments that the real one lacks, so this one's may not be real."]}, "run_times": {"this_property": ["HSE06 single point with band energies, 2 runs (7 atoms, 144 k-points, bands at 7 k-points, spin-polarised): 71 s to 1.7 min each on 16 vCPUs (AMD EPYC).", "PBEsol+U single point, 4 runs (7 atoms, 36 k-points, spin-polarised): 5 to 23 s each on 4 vCPUs (AMD EPYC), summing to 48 s.", "PBEsol+U search for the lowest filling of the orbitals (7 atoms, 36 k-points, spin-polarised, light settings): 24 s on 4 vCPUs (AMD EPYC).", "PBEsol+U single point, 2 runs (7 atoms, 36 k-points, spin-polarised): 7 s each on 4 vCPUs (AMD EPYC).", "Together these used 52 vCPU-minutes."]}}